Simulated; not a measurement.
{"formula": "C30H36Cl4Mn2N6", "space_group": "P-1", "property": "electric field gradients and quadrupole couplings", "method": {"name": "r²SCAN+rVV10", "program": "dft", "known_error": "In our tests on 74 crystals, none a known magnet or with a U, 83 quadrupole couplings lay typically 10% from the measured ones, but small ones can be far off, and in four salts with nearly degenerate d orbitals Fe's Mössbauer splittings were mostly 1.6 to 3 times too large."}, "notes": ["The gradients are for atoms at rest. Vzz is the tensor's principal value of largest size. A coupling is the size of eQVzz/h, for the isotope's tabulated quadrupole moment Q (Stone, IAEA, INDC(NDS)-0833, 2021). A site's number counts its element's sites in the structure's order.", "The gradients are those of the magnetic state, whose order, uneven filling of the orbitals or slight distortion can give a site a gradient or an asymmetry that the structure's symmetry forbids. Where it makes a site's atoms differ, the largest is given. An NQR line leaves out the hyperfine field of that order, which would split it.", "Our tests had no ²H, and no ¹⁴N in a molecule. Where water or a CH₃, NH₃ or NH₄ group turns, a measured coupling is an average, and can be far smaller.", "The remaining notes are on the crystal's structure and ground state.", "Without a U, the gap in r²SCAN+rVV10 of a compound with moments on an open d shell can be several times too narrow.", "r²SCAN+rVV10 can choose the wrong magnetic order, or give one to a crystal that really has none."], "caution": "Some of these results are doubtful; see the notes after them.", "structure": {"cell": {"a": 7.7, "b": 8.351, "c": 13.665, "alpha": 82.21, "beta": 84.59, "gamma": 64.6}, "sites": [["N", "2i", 0.0271, 0.0663, 0.174], ["N", "2i", 0.0624, 0.4836, 0.2945], ["N", "2i", 0.2838, 0.1933, 0.1983], ["H", "2i", 0.035, 0.2245, 0.5389], ["H", "2i", 0.1544, 0.2228, 0.8593], ["H", "2i", 0.1709, 0.4075, 0.6098], ["H", "2i", 0.2083, 0.9667, 0.7629], ["H", "2i", 0.1349, 0.6726, 0.0251], ["H", "2i", 0.2225, 0.1518, 0.4051], ["H", "2i", 0.2539, 0.2189, 0.0455], ["H", "2i", 0.2826, 0.7579, 0.3981], ["H", "2i", 0.2992, 0.412, 0.1106], ["H", "2i", 0.3442, 0.0704, 0.5807], ["H", "2i", 0.3493, 0.9448, 0.2776], ["H", "2i", 0.3626, 0.8137, 0.0165], ["H", "2i", 0.4044, 0.2278, 0.3748], ["H", "2i", 0.4592, 0.5596, 0.2644], ["H", "2i", 0.4557, 0.025, 0.089], ["H", "2i", 0.452, 1.0028, 0.749], ["H", "2i", 0.4946, 0.2994, 0.1886], ["H", "2i", 0.4808, 0.8479, 0.4587], ["Mn", "2i", 0.0487, 0.6858, 0.7606], ["C", "2i", 0.0571, 0.1584, 0.8683], ["C", "2i", 0.033, 0.4079, 0.6357], ["C", "2i", 0.0416, 0.6929, 0.4029], ["C", "2i", 0.0888, 0.0173, 0.816], ["C", "2i", 0.1055, 0.7814, 0.0687], ["C", "2i", 0.1853, 0.0072, 0.1146], ["C", "2i", 0.2203, 0.6831, 0.3667], ["C", "2i", 0.2354, 0.4731, 0.2602], ["C", "2i", 0.2309, 0.8623, 0.0619], ["C", "2i", 0.3045, 0.1123, 0.1066], ["C", "2i", 0.3182, 0.5735, 0.2936], ["C", "2i", 0.3387, 0.3434, 0.1848], ["C", "2i", 0.3721, 0.112, 0.3776], ["C", "2i", 0.3951, 0.0524, 0.2753], ["C", "2i", 0.4916, 0.0324, 0.5504], ["Cl", "2i", 0.2183, 0.7522, 0.6215], ["Cl", "2i", 0.2534, 0.4769, 0.8828]], "relaxed_in": "r²SCAN+rVV10", "starting_structure": "a measured one from the Crystallography Open Database"}, "values": {"sites": {"N1": {"Vzz_1e21_V_per_m2": -7.37, "asymmetry": 0.14, "isotope": "14N", "quadrupole_coupling_size_MHz": 3.64, "highest_NQR_line_MHz": 2.86}, "N2": {"Vzz_1e21_V_per_m2": -7.06, "asymmetry": 0.07, "isotope": "14N", "quadrupole_coupling_size_MHz": 3.49, "highest_NQR_line_MHz": 2.68}, "N3": {"Vzz_1e21_V_per_m2": -9.89, "asymmetry": 0.08, "isotope": "14N", "quadrupole_coupling_size_MHz": 4.89, "highest_NQR_line_MHz": 3.76}, "H1": {"Vzz_1e21_V_per_m2": 2.9, "asymmetry": 0.06, "isotope": "2H", "quadrupole_coupling_size_MHz": 0.201, "highest_NQR_line_MHz": 0.153}, "H2": {"Vzz_1e21_V_per_m2": 2.74, "asymmetry": 0.05, "isotope": "2H", "quadrupole_coupling_size_MHz": 0.189, "highest_NQR_line_MHz": 0.145}, "H3": {"Vzz_1e21_V_per_m2": 2.78, "asymmetry": 0.08, "isotope": "2H", "quadrupole_coupling_size_MHz": 0.192, "highest_NQR_line_MHz": 0.148}, "H4": {"Vzz_1e21_V_per_m2": 2.78, "asymmetry": 0.07, "isotope": "2H", "quadrupole_coupling_size_MHz": 0.192, "highest_NQR_line_MHz": 0.148}, "H5": {"Vzz_1e21_V_per_m2": 2.69, "asymmetry": 0.02, "isotope": "2H", "quadrupole_coupling_size_MHz": 0.186, "highest_NQR_line_MHz": 0.141}, "H6": {"Vzz_1e21_V_per_m2": 2.69, "asymmetry": 0.04, "isotope": "2H", "quadrupole_coupling_size_MHz": 0.186, "highest_NQR_line_MHz": 0.141}, "H7": {"Vzz_1e21_V_per_m2": 2.54, "asymmetry": 0.07, "isotope": "2H", "quadrupole_coupling_size_MHz": 0.176, "highest_NQR_line_MHz": 0.135}, "H8": {"Vzz_1e21_V_per_m2": 2.88, "asymmetry": 0.04, "isotope": "2H", "quadrupole_coupling_size_MHz": 0.199, "highest_NQR_line_MHz": 0.151}, "H9": {"Vzz_1e21_V_per_m2": 2.63, "asymmetry": 0.07, "isotope": "2H", "quadrupole_coupling_size_MHz": 0.182, "highest_NQR_line_MHz": 0.139}, "H10": {"Vzz_1e21_V_per_m2": 2.72, "asymmetry": 0.04, "isotope": "2H", "quadrupole_coupling_size_MHz": 0.188, "highest_NQR_line_MHz": 0.143}, "H11": {"Vzz_1e21_V_per_m2": 2.68, "asymmetry": 0.07, "isotope": "2H", "quadrupole_coupling_size_MHz": 0.186, "highest_NQR_line_MHz": 0.143}, "H12": {"Vzz_1e21_V_per_m2": 2.88, "asymmetry": 0.07, "isotope": "2H", "quadrupole_coupling_size_MHz": 0.199, "highest_NQR_line_MHz": 0.153}, "H13": {"Vzz_1e21_V_per_m2": 2.69, "asymmetry": 0.05, "isotope": "2H", "quadrupole_coupling_size_MHz": 0.186, "highest_NQR_line_MHz": 0.142}, "H14": {"Vzz_1e21_V_per_m2": 2.77, "asymmetry": 0.08, "isotope": "2H", "quadrupole_coupling_size_MHz": 0.192, "highest_NQR_line_MHz": 0.148}, "H15": {"Vzz_1e21_V_per_m2": 2.58, "asymmetry": 0.06, "isotope": "2H", "quadrupole_coupling_size_MHz": 0.179, "highest_NQR_line_MHz": 0.137}, "H16": {"Vzz_1e21_V_per_m2": 2.64, "asymmetry": 0.06, "isotope": "2H", "quadrupole_coupling_size_MHz": 0.182, "highest_NQR_line_MHz": 0.14}, "H17": {"Vzz_1e21_V_per_m2": 2.59, "asymmetry": 0.07, "isotope": "2H", "quadrupole_coupling_size_MHz": 0.179, "highest_NQR_line_MHz": 0.137}, "H18": {"Vzz_1e21_V_per_m2": 2.71, "asymmetry": 0.03, "isotope": "2H", "quadrupole_coupling_size_MHz": 0.187, "highest_NQR_line_MHz": 0.142}, "Mn": {"Vzz_1e21_V_per_m2": -3.55, "asymmetry": 0.83, "isotope": "55Mn", "quadrupole_coupling_size_MHz": 28.4, "highest_NQR_line_MHz": 7.71}, "C1": {"Vzz_1e21_V_per_m2": 3.12, "asymmetry": 0.06}, "C2": {"Vzz_1e21_V_per_m2": 2.89, "asymmetry": 0.88}, "C3": {"Vzz_1e21_V_per_m2": 3.14, "asymmetry": 0.02}, "C4": {"Vzz_1e21_V_per_m2": 3.06, "asymmetry": 0.83}, "C5": {"Vzz_1e21_V_per_m2": 4.1, "asymmetry": 0.08}, "C6": {"Vzz_1e21_V_per_m2": 2.7, "asymmetry": 0.71}, "C7": {"Vzz_1e21_V_per_m2": 3.99, "asymmetry": 0.05}, "C8": {"Vzz_1e21_V_per_m2": 2.68, "asymmetry": 0.75}, "C9": {"Vzz_1e21_V_per_m2": 2.75, "asymmetry": 0.17}, "C10": {"Vzz_1e21_V_per_m2": 2.31, "asymmetry": 0.42}, "C11": {"Vzz_1e21_V_per_m2": 3.0, "asymmetry": 0.17}, "C12": {"Vzz_1e21_V_per_m2": 2.46, "asymmetry": 0.42}, "C13": {"Vzz_1e21_V_per_m2": 0.69, "asymmetry": 0.84}, "C14": {"Vzz_1e21_V_per_m2": 2.79, "asymmetry": 0.16}, "C15": {"Vzz_1e21_V_per_m2": -0.54, "asymmetry": 0.38}, "Cl1": {"Vzz_1e21_V_per_m2": 6.14, "asymmetry": 0.11, "Vzz_axis": "towards a neighbouring Mn", "isotope": "35Cl", "quadrupole_coupling_size_MHz": 12.1, "highest_NQR_line_MHz": 6.08}, "Cl2": {"Vzz_1e21_V_per_m2": 6.2, "asymmetry": 0.12, "Vzz_axis": "towards a neighbouring Mn", "isotope": "35Cl", "quadrupole_coupling_size_MHz": 12.2, "highest_NQR_line_MHz": 6.14}}}, "ground_state": {"method": "r²SCAN+rVV10", "program": "dft", "energy_above_hull_meV_per_atom": 160, "magnetic_order": "ferromagnetic", "kind_of_order_is_decided_in_this_method": false}, "notes_on_the_results": {"notes": ["By Löwdin's projections, Cl1's p orbital along the axis of Vzz holds 1.83 electrons, and the two across it 1.94 each on average; Cl2's p orbital along the axis of Vzz holds 1.84 electrons, and the two across it 1.93 each on average. These counts move charge from anions to cations, so they compare only between sites with like neighbours, and to about 0.03 electron. In our tests an imbalance of under 0.2 electron followed the gradient poorly.", "Where the asymmetry is near 1, Vzz's sign and axis say little.", "The remaining notes are on the crystal's structure and ground state.", "Its volume ends 7% smaller than in the measured structure from which it began. The calculation leaves out thermal and zero-point expansion.", "The magnetic order is undecided, since the lowest states are too close to rank with confidence."]}, "run_times": {"this_property": ["r²SCAN+rVV10 single point with electric field gradients (78 atoms, 60 k-points, spin-polarised): 3.0 min on 16 vCPUs (Intel Xeon).", "r²SCAN+rVV10 single point (78 atoms, 60 k-points, spin-polarised): 3.9 min on 16 vCPUs (Intel Xeon).", "Together these used 1.9 vCPU-hours."]}}